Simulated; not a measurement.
{"formula": "Mg2CrTaN4", "space_group": "P2/m", "property": "refractive index and optical absorption", "method": {"name": "r²SCAN by independent particles, moved to HSE06's gap, without excitons, local fields, phonons or spin–orbit coupling", "program": "dft", "known_error": "We have no test on magnets, and in our tests on 54 other crystals with direct gaps over 1.2 eV, it missed the refractive index measured below the gap by 3% on average."}, "notes": ["In a magnet one shift for all transitions is crude, and those within an ion's own shell, which colour many such crystals, are missing.", "HSE06 can open a false gap in a magnetic chalcogenide, pnictide or intermetallic compound of V, Cr, Fe, Co or Ni that is really a metal, or make a real gap far too wide: in one of our tests three times the measured one.", "The onsets share the error of HSE06's gap. In our tests on 44 magnetic insulators of 3d metals, HSE06 missed the measured gap, mostly an edge of absorption, by 0.7 eV on average, and was usually too wide.", "The remaining notes are on the crystal's structure and ground state.", "r²SCAN can choose the wrong magnetic order, or give one to a crystal that really has none."], "caution": "Some of these results are doubtful; see the notes after them.", "values": {"refractive_index_at_long_wavelengths": 2.89, "electronic_permittivity": 8.33, "refractive_index_at_589_nm": 3.25, "refractive_index_at_589_nm_by_polarisation": {"perpendicular to the ab plane": 2.87, "along a": 3.42, "along b": 3.45}, "birefringence_at_long_wavelengths": 0.408, "birefringence_at_589_nm": 0.58, "abbe_number": null, "onset_of_direct_absorption_at_1_per_μm_eV": 1.7, "onset_above_band_gap_eV": 0.06, "onset_of_direct_absorption_at_10_per_μm_eV": 2.6, "direct_absorption_at_589_nm_per_μm": 4.2, "efficiency_of_an_ideal_solar_cell_0.5_μm_thick_by_direct_absorption_percent": 27.1}, "structure": {"cell": {"a": 5.195, "b": 3.048, "c": 5.323, "beta": 108.79}, "sites": [["Mg", "1a", 0, 0, 0], ["Mg", "1e", 0.5, 0.5, 0], ["Cr", "1f", 0, 0.5, 0.5], ["Ta", "1g", 0.5, 0, 0.5], ["N", "2m", 0.2465, 0, 0.7339], ["N", "2n", 0.2581, 0.5, 0.2669]], "relaxed_in": "r²SCAN", "starting_structure": "a calculated one from the Alexandria database"}, "ground_state": {"method": "r²SCAN", "program": "dft", "energy_above_hull_meV_per_atom": 0, "magnetic_order": "antiferromagnetic"}, "notes_on_the_results": {"notes": ["Every transition is moved up by 0.62 eV, which makes the least direct gap 1.66 eV, as in HSE06. That is also its band gap, to within 0.02 eV.", "The transition across r²SCAN's least direct gap is weak: its Kane energy 2|p|²/m is 0.27 eV, as a mean over polarisations. The first transition at that point whose mean Kane energy is 1 eV or more lies 1.86 eV higher.", "Some polarisation reaches 1 per μm at 1.66 eV, and at 2.11 eV all of them do, a spread of 0.45 eV. The first polarisation lies along b and the last at 21° from c, 90° apart.", "Up to 9 eV, the mean ε₂, smoothed by 0.1 eV, has peaks of 6.6 at 3.3 eV and 8.4 at 4.4 eV.", "Light of 589 nm lies above the direct gap, so the index there is the real part of a complex one, which we haven't tested and which can change fast with the wavelength. The mean index rises by 0.1281 from 656 to 486 nm, for an Abbe number of 17.6, which doesn't count, since the crystal absorbs at or near those wavelengths.", "Sunlight (AM1.5G) offers 24.4 mA/cm² above the band gap of 1.64 eV, of which a film 500 nm thick on a mirror, with no reflection at its front, absorbs 21.9. With only the radiative loss of a perfect absorber with that gap, a film's efficiency would be 27.1%.", "The remaining notes are on the crystal's structure and ground state.", "Without a U, the gap in r²SCAN of a compound with moments on an open d shell can be several times too narrow."]}, "run_times": {"this_property": ["HSE06 single point with band energies (16 atoms, 48 k-points, bands at 6 k-points, spin-polarised): 49 s on 16 vCPUs (AMD EPYC).", "r²SCAN single point with independent-particle optics (16 atoms, 216 k-points, 127 bands, k·p interpolation between the k-points, spin-polarised): 58 s on 16 vCPUs (AMD EPYC).", "r²SCAN single point with independent-particle optics (16 atoms, 216 k-points, 1 k-point for the optics, 40 empty bands, spin-polarised): 35 s on 16 vCPUs (AMD EPYC).", "Together these used 38 vCPU-minutes."]}}